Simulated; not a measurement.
{"series": "Core levels after adsorption of EtCOOH on the close-packed faces of bare metals", "what_changes": "the metal", "about": "These values are gathered from the members' own records, and the series may have further members that aren't given here. A pair of members is compared in the methods that have both. The methods disagree on it if two put it in opposite orders, each by more than any stated margin, and it's otherwise too close to tell if one is within that margin. Signs are counted likewise. A percentage is null where the mean size is within the margin. Agreement between methods doesn't show that they're right.", "quantities": [{"quantity": "O 1s binding energy from the Fermi level, in eV", "methods_and_checks": ["Plane-wave PAW DFT in VASP 6.6.1, as the difference of total energies with and without a core hole, corrected on a surface for the hole's periodic images. Each functional takes the same structure, which r²SCAN+rVV10 in our DFT code relaxed, mostly from a learned potential's proposal. Each element's binding energies are tied to one measured line, so the functionals' agreement on their size shows little, and it's their changes between members that test them. The runs have a frozen core, and on our test molecules r²SCAN's 2p shifts of Al, Si, P and S were on average 6 to 7% larger than all-electron PySCF's, by up to 0.6 eV, and some metals' were off by as large a share or more. A small shift whose initial- and final-state parts nearly cancel can be off by a larger one. A member with unlike atoms of an element gives the sort that its note names. Unless the quantity names an element, that atom can be of another element from one member to the next, as the one that binds comes first. Outside metals each face has its own zero, its vacuum level, so a change of binding energy between faces includes that of their potentials, and spectra wouldn't show it as it stands. Members can differ in their site and coverage, and their own records have the known errors."], "members": [{"member": "bare Co(0001)", "note": "1s of O in EtCOOH, bonded to C, and to 2 Co of the surface; its sort is unchecked against measurements", "r²SCAN": 532.63, "RPBE": 532.57, "PBEsol": 532.74}, {"member": "bare Cu(111)", "note": "1s of O in EtCOOH, bonded to C, and to Cu of the surface; its sort is unchecked against measurements", "r²SCAN": 532.23, "RPBE": 532.1, "PBEsol": 532.19}, {"member": "bare Mo(110)", "note": "1s of O in EtCOOH, bonded to C, and to 3 Mo of the surface; its sort is unchecked against measurements", "r²SCAN": 531.76, "RPBE": 531.78, "PBEsol": 531.99}, {"member": "bare Ru(0001)", "note": "1s of O in EtCOOH, bonded to C, and to Ru of the surface; its sort is unchecked against measurements", "r²SCAN": 532.29, "RPBE": 532.17, "PBEsol": 532.27}, {"member": "bare Rh(111)", "note": "1s of O in EtCOOH, bonded to C, and to Rh of the surface; its sort is unchecked against measurements", "r²SCAN": 532.18, "RPBE": 532.06, "PBEsol": 532.13}, {"member": "bare W(110)", "note": "1s of O in EtCOOH, bonded to C, and to 2 W of the surface; its sort is unchecked against measurements", "r²SCAN": 531.55, "RPBE": 531.6, "PBEsol": 531.79}, {"member": "bare Ir(111)", "note": "1s of O in EtCOOH, bonded to C, and to Ir of the surface; its sort is unchecked against measurements", "r²SCAN": 532.13, "RPBE": 532.05, "PBEsol": 532.14}], "agreement": {"margin": 0.1, "all methods": {"on_each_member's_sign": {"agree": 7, "disagree": 0}, "on_each_pair's_order": {"agree": 17, "disagree": 0, "too_close_to_tell": 4}}, "RPBE against r²SCAN": {"on_each_member's_sign": {"agree": 7, "disagree": 0}, "on_each_pair's_order": {"agree": 17, "disagree": 0, "too_close_to_tell": 4}, "mean_difference": -0.0629, "mean_absolute_difference_as_percent_of_the_mean_size": 0.0, "mean_absolute_difference_in_changes_between_members_as_percent_of_their_mean_size": 20.0}, "PBEsol against r²SCAN": {"on_each_member's_sign": {"agree": 7, "disagree": 0}, "on_each_pair's_order": {"agree": 17, "disagree": 0, "too_close_to_tell": 4}, "mean_difference": 0.0686, "mean_absolute_difference_as_percent_of_the_mean_size": 0.0, "mean_absolute_difference_in_changes_between_members_as_percent_of_their_mean_size": 35.0}}}, {"quantity": "shift from free EtCOOH's O bonded to C, in eV", "methods_and_checks": ["Plane-wave PAW DFT in VASP 6.6.1, as the difference of total energies with and without a core hole, corrected on a surface for the hole's periodic images. Each functional takes the same structure, which r²SCAN+rVV10 in our DFT code relaxed, mostly from a learned potential's proposal. Each element's binding energies are tied to one measured line, so the functionals' agreement on their size shows little, and it's their changes between members that test them. The runs have a frozen core, and on our test molecules r²SCAN's 2p shifts of Al, Si, P and S were on average 6 to 7% larger than all-electron PySCF's, by up to 0.6 eV, and some metals' were off by as large a share or more. A small shift whose initial- and final-state parts nearly cancel can be off by a larger one. A member with unlike atoms of an element gives the sort that its note names. Unless the quantity names an element, that atom can be of another element from one member to the next, as the one that binds comes first. Outside metals each face has its own zero, its vacuum level, so a change of binding energy between faces includes that of their potentials, and spectra wouldn't show it as it stands. Members can differ in their site and coverage, and their own records have the known errors."], "members": [{"member": "bare Co(0001)", "note": "1s of O in EtCOOH, bonded to C, and to 2 Co of the surface; counted from free EtCOOH's O bonded to C; its sort is unchecked against measurements", "r²SCAN": -0.41, "RPBE": -0.6, "PBEsol": -0.28}, {"member": "bare Cu(111)", "note": "1s of O in EtCOOH, bonded to C, and to Cu of the surface; counted from free EtCOOH's O bonded to C; its sort is unchecked against measurements", "r²SCAN": -0.98, "RPBE": -1.24, "PBEsol": -1.01}, {"member": "bare Mo(110)", "note": "1s of O in EtCOOH, bonded to C, and to 3 Mo of the surface; counted from free EtCOOH's O bonded to C; its sort is unchecked against measurements", "RPBE": -1.72, "PBEsol": -1.4}, {"member": "bare Ru(0001)", "note": "1s of O in EtCOOH, bonded to C, and to Ru of the surface; counted from free EtCOOH's O bonded to C; its sort is unchecked against measurements", "r²SCAN": -0.72, "RPBE": -0.92, "PBEsol": -0.68}, {"member": "bare Rh(111)", "note": "1s of O in EtCOOH, bonded to C, and to Rh of the surface; counted from free EtCOOH's O bonded to C; its sort is unchecked against measurements", "r²SCAN": -0.74, "RPBE": -0.92, "PBEsol": -0.7}, {"member": "bare W(110)", "note": "1s of O in EtCOOH, bonded to C, and to 2 W of the surface; counted from free EtCOOH's O bonded to C; its sort is unchecked against measurements", "RPBE": -1.67, "PBEsol": -1.42}, {"member": "bare Ir(111)", "note": "1s of O in EtCOOH, bonded to C, and to Ir of the surface; counted from free EtCOOH's O bonded to C; its sort is unchecked against measurements", "r²SCAN": -0.36, "RPBE": -0.55, "PBEsol": -0.34}]}, {"quantity": "C 1s binding energy from the Fermi level, in eV", "methods_and_checks": ["Plane-wave PAW DFT in VASP 6.6.1, as the difference of total energies with and without a core hole, corrected on a surface for the hole's periodic images. Each functional takes the same structure, which r²SCAN+rVV10 in our DFT code relaxed, mostly from a learned potential's proposal. Each element's binding energies are tied to one measured line, so the functionals' agreement on their size shows little, and it's their changes between members that test them. The runs have a frozen core, and on our test molecules r²SCAN's 2p shifts of Al, Si, P and S were on average 6 to 7% larger than all-electron PySCF's, by up to 0.6 eV, and some metals' were off by as large a share or more. A small shift whose initial- and final-state parts nearly cancel can be off by a larger one. A member with unlike atoms of an element gives the sort that its note names. Unless the quantity names an element, that atom can be of another element from one member to the next, as the one that binds comes first. Outside metals each face has its own zero, its vacuum level, so a change of binding energy between faces includes that of their potentials, and spectra wouldn't show it as it stands. Members can differ in their site and coverage, and their own records have the known errors."], "members": [{"member": "bare Co(0001)", "note": "1s of C in EtCOOH, bonded to 2 O and C; its sort is unchecked against measurements", "r²SCAN": 287.4, "RPBE": 287.26, "PBEsol": 287.45}, {"member": "bare Cu(111)", "note": "1s of C in EtCOOH, bonded to 2 O and C; its sort is unchecked against measurements", "r²SCAN": 287.79, "RPBE": 287.54, "PBEsol": 287.67}, {"member": "bare Mo(110)", "note": "1s of C in EtCOOH, bonded to 2 O and C, and to Mo of the surface; its sort is unchecked against measurements", "r²SCAN": 286.52, "RPBE": 286.49, "PBEsol": 286.64}, {"member": "bare Ru(0001)", "note": "1s of C in EtCOOH, bonded to 2 O and C; its sort is unchecked against measurements", "r²SCAN": 287.54, "RPBE": 287.31, "PBEsol": 287.43}, {"member": "bare Rh(111)", "note": "1s of C in EtCOOH, bonded to 2 O and C; its sort is unchecked against measurements", "r²SCAN": 287.62, "RPBE": 287.38, "PBEsol": 287.48}, {"member": "bare W(110)", "note": "1s of C in EtCOOH, bonded to 2 O and C, and to W of the surface; its sort is unchecked against measurements", "r²SCAN": 286.43, "RPBE": 286.43, "PBEsol": 286.58}, {"member": "bare Ir(111)", "note": "1s of C in EtCOOH, bonded to 2 O and C; its sort is unchecked against measurements", "r²SCAN": 287.62, "RPBE": 287.39, "PBEsol": 287.5}], "agreement": {"margin": 0.1, "all methods": {"on_each_member's_sign": {"agree": 7, "disagree": 0}, "on_each_pair's_order": {"agree": 14, "disagree": 0, "too_close_to_tell": 7}}, "RPBE against r²SCAN": {"on_each_member's_sign": {"agree": 7, "disagree": 0}, "on_each_pair's_order": {"agree": 16, "disagree": 0, "too_close_to_tell": 5}, "mean_difference": -0.16, "mean_absolute_difference_as_percent_of_the_mean_size": 0.1, "mean_absolute_difference_in_changes_between_members_as_percent_of_their_mean_size": 19.4}, "PBEsol against r²SCAN": {"on_each_member's_sign": {"agree": 7, "disagree": 0}, "on_each_pair's_order": {"agree": 14, "disagree": 0, "too_close_to_tell": 7}, "mean_difference": -0.0243, "mean_absolute_difference_as_percent_of_the_mean_size": 0.0, "mean_absolute_difference_in_changes_between_members_as_percent_of_their_mean_size": 23.4}}}, {"quantity": "shift from free EtCOOH's C bonded to 2 O and C, in eV", "methods_and_checks": ["Plane-wave PAW DFT in VASP 6.6.1, as the difference of total energies with and without a core hole, corrected on a surface for the hole's periodic images. Each functional takes the same structure, which r²SCAN+rVV10 in our DFT code relaxed, mostly from a learned potential's proposal. Each element's binding energies are tied to one measured line, so the functionals' agreement on their size shows little, and it's their changes between members that test them. The runs have a frozen core, and on our test molecules r²SCAN's 2p shifts of Al, Si, P and S were on average 6 to 7% larger than all-electron PySCF's, by up to 0.6 eV, and some metals' were off by as large a share or more. A small shift whose initial- and final-state parts nearly cancel can be off by a larger one. A member with unlike atoms of an element gives the sort that its note names. Unless the quantity names an element, that atom can be of another element from one member to the next, as the one that binds comes first. Outside metals each face has its own zero, its vacuum level, so a change of binding energy between faces includes that of their potentials, and spectra wouldn't show it as it stands. Members can differ in their site and coverage, and their own records have the known errors."], "members": [{"member": "bare Co(0001)", "note": "1s of C in EtCOOH, bonded to 2 O and C; counted from free EtCOOH's C bonded to 2 O and C; its sort is unchecked against measurements", "r²SCAN": -2.55, "RPBE": -2.63, "PBEsol": -2.32}, {"member": "bare Cu(111)", "note": "1s of C in EtCOOH, bonded to 2 O and C; counted from free EtCOOH's C bonded to 2 O and C; its sort is unchecked against measurements", "r²SCAN": -2.33, "RPBE": -2.52, "PBEsol": -2.28}, {"member": "bare Mo(110)", "note": "1s of C in EtCOOH, bonded to 2 O and C, and to Mo of the surface; counted from free EtCOOH's C bonded to 2 O and C; its sort is unchecked against measurements", "r²SCAN": -3.81, "RPBE": -3.74, "PBEsol": -3.49}, {"member": "bare Ru(0001)", "note": "1s of C in EtCOOH, bonded to 2 O and C; counted from free EtCOOH's C bonded to 2 O and C; its sort is unchecked against measurements", "r²SCAN": -2.38, "RPBE": -2.5, "PBEsol": -2.26}, {"member": "bare Rh(111)", "note": "1s of C in EtCOOH, bonded to 2 O and C; counted from free EtCOOH's C bonded to 2 O and C; its sort is unchecked against measurements", "r²SCAN": -2.21, "RPBE": -2.33, "PBEsol": -2.1}, {"member": "bare W(110)", "note": "1s of C in EtCOOH, bonded to 2 O and C, and to W of the surface; counted from free EtCOOH's C bonded to 2 O and C; its sort is unchecked against measurements", "r²SCAN": -3.62, "RPBE": -3.56, "PBEsol": -3.37}, {"member": "bare Ir(111)", "note": "1s of C in EtCOOH, bonded to 2 O and C; counted from free EtCOOH's C bonded to 2 O and C; its sort is unchecked against measurements", "r²SCAN": -1.79, "RPBE": -1.93, "PBEsol": -1.73}], "agreement": {"margin": 0.1, "all methods": {"on_each_member's_sign": {"agree": 7, "disagree": 0}, "on_each_pair's_order": {"agree": 18, "disagree": 0, "too_close_to_tell": 3}}, "RPBE against r²SCAN": {"on_each_member's_sign": {"agree": 7, "disagree": 0}, "on_each_pair's_order": {"agree": 20, "disagree": 0, "too_close_to_tell": 1}, "mean_difference": -0.0743, "mean_absolute_difference_as_percent_of_the_mean_size": 4.2, "mean_absolute_difference_in_changes_between_members_as_percent_of_their_mean_size": 13.4}, "PBEsol against r²SCAN": {"on_each_member's_sign": {"agree": 7, "disagree": 0}, "on_each_pair's_order": {"agree": 18, "disagree": 0, "too_close_to_tell": 3}, "mean_difference": 0.163, "mean_absolute_difference_as_percent_of_the_mean_size": 6.1, "mean_absolute_difference_in_changes_between_members_as_percent_of_their_mean_size": 14.4}}}, {"quantity": "shift from free EtCOOH's O bonded to H and C, in eV", "methods_and_checks": ["Plane-wave PAW DFT in VASP 6.6.1, as the difference of total energies with and without a core hole, corrected on a surface for the hole's periodic images. Each functional takes the same structure, which r²SCAN+rVV10 in our DFT code relaxed, mostly from a learned potential's proposal. Each element's binding energies are tied to one measured line, so the functionals' agreement on their size shows little, and it's their changes between members that test them. The runs have a frozen core, and on our test molecules r²SCAN's 2p shifts of Al, Si, P and S were on average 6 to 7% larger than all-electron PySCF's, by up to 0.6 eV, and some metals' were off by as large a share or more. A small shift whose initial- and final-state parts nearly cancel can be off by a larger one. A member with unlike atoms of an element gives the sort that its note names. Unless the quantity names an element, that atom can be of another element from one member to the next, as the one that binds comes first. Outside metals each face has its own zero, its vacuum level, so a change of binding energy between faces includes that of their potentials, and spectra wouldn't show it as it stands. Members can differ in their site and coverage, and their own records have the known errors."], "members": [{"member": "bare Co(0001)", "note": "1s of O in EtCOOH, bonded to H and C; counted from free EtCOOH's O bonded to H and C; its sort is unchecked against measurements", "r²SCAN": -1.41, "RPBE": -1.58, "PBEsol": -1.37}, {"member": "bare Cu(111)", "note": "1s of O in EtCOOH, bonded to H and C; counted from free EtCOOH's O bonded to H and C; its sort is unchecked against measurements", "r²SCAN": -1.61, "RPBE": -1.8, "PBEsol": -1.64}, {"member": "bare Mo(110)", "note": "1s of O in EtCOOH, bonded to H and C, and to Mo of the surface; counted from free EtCOOH's O bonded to H and C; its sort is unchecked against measurements", "r²SCAN": -1.9, "RPBE": -2.0, "PBEsol": -1.75}, {"member": "bare Ru(0001)", "note": "1s of O in EtCOOH, bonded to H and C; counted from free EtCOOH's O bonded to H and C; its sort is unchecked against measurements", "r²SCAN": -1.75, "RPBE": -1.9, "PBEsol": -1.73}, {"member": "bare Rh(111)", "note": "1s of O in EtCOOH, bonded to H and C; counted from free EtCOOH's O bonded to H and C; its sort is unchecked against measurements", "r²SCAN": -1.71, "RPBE": -1.85, "PBEsol": -1.71}, {"member": "bare W(110)", "note": "1s of O in EtCOOH, bonded to H and C, and to W of the surface; counted from free EtCOOH's O bonded to H and C; its sort is unchecked against measurements", "r²SCAN": -1.79, "RPBE": -1.9, "PBEsol": -1.71}, {"member": "bare Ir(111)", "note": "1s of O in EtCOOH, bonded to H and C; counted from free EtCOOH's O bonded to H and C; its sort is unchecked against measurements", "r²SCAN": -1.35, "RPBE": -1.49, "PBEsol": -1.36}], "agreement": {"margin": 0.1, "all methods": {"on_each_member's_sign": {"agree": 7, "disagree": 0}, "on_each_pair's_order": {"agree": 11, "disagree": 0, "too_close_to_tell": 10}}, "RPBE against r²SCAN": {"on_each_member's_sign": {"agree": 7, "disagree": 0}, "on_each_pair's_order": {"agree": 12, "disagree": 0, "too_close_to_tell": 9}, "mean_difference": -0.143, "mean_absolute_difference_as_percent_of_the_mean_size": 8.7, "mean_absolute_difference_in_changes_between_members_as_percent_of_their_mean_size": 15.7}, "PBEsol against r²SCAN": {"on_each_member's_sign": {"agree": 7, "disagree": 0}, "on_each_pair's_order": {"agree": 11, "disagree": 0, "too_close_to_tell": 10}, "mean_difference": 0.0357, "mean_absolute_difference_as_percent_of_the_mean_size": 2.9, "mean_absolute_difference_in_changes_between_members_as_percent_of_their_mean_size": 29.8}}}, {"quantity": "shift from free EtCOOH's C bonded to 3 H and C, in eV", "methods_and_checks": ["Plane-wave PAW DFT in VASP 6.6.1, as the difference of total energies with and without a core hole, corrected on a surface for the hole's periodic images. Each functional takes the same structure, which r²SCAN+rVV10 in our DFT code relaxed, mostly from a learned potential's proposal. Each element's binding energies are tied to one measured line, so the functionals' agreement on their size shows little, and it's their changes between members that test them. The runs have a frozen core, and on our test molecules r²SCAN's 2p shifts of Al, Si, P and S were on average 6 to 7% larger than all-electron PySCF's, by up to 0.6 eV, and some metals' were off by as large a share or more. A small shift whose initial- and final-state parts nearly cancel can be off by a larger one. A member with unlike atoms of an element gives the sort that its note names. Unless the quantity names an element, that atom can be of another element from one member to the next, as the one that binds comes first. Outside metals each face has its own zero, its vacuum level, so a change of binding energy between faces includes that of their potentials, and spectra wouldn't show it as it stands. Members can differ in their site and coverage, and their own records have the known errors."], "members": [{"member": "bare Co(0001)", "note": "1s of C in EtCOOH, bonded to 3 H and C; counted from free EtCOOH's C bonded to 3 H and C; its own record has a doubt; its sort is unchecked against measurements. With a hole in every cell the work function is under 2 eV, so the species probably draws too many electrons.", "r²SCAN": -0.53, "RPBE": -0.7, "PBEsol": -0.59}, {"member": "bare Cu(111)", "note": "1s of C in EtCOOH, bonded to 3 H and C; counted from free EtCOOH's C bonded to 3 H and C; its own record has a doubt; its sort is unchecked against measurements. With a hole in every cell the work function is under 2 eV, so the species probably draws too many electrons.", "r²SCAN": -0.12, "RPBE": -0.37, "PBEsol": -0.2}, {"member": "bare Mo(110)", "note": "1s of C in EtCOOH, bonded to 3 H and C; counted from free EtCOOH's C bonded to 3 H and C; its sort is unchecked against measurements", "r²SCAN": -1.55, "RPBE": -1.67, "PBEsol": -1.54}, {"member": "bare Ru(0001)", "note": "1s of C in EtCOOH, bonded to 3 H and C; counted from free EtCOOH's C bonded to 3 H and C; its own record has a doubt; its sort is unchecked against measurements. With a hole in every cell the work function is under 2 eV, so the species probably draws too many electrons.", "r²SCAN": -0.4, "RPBE": -0.48, "PBEsol": -0.42}, {"member": "bare Rh(111)", "note": "1s of C in EtCOOH, bonded to 3 H and C; counted from free EtCOOH's C bonded to 3 H and C; its own record has a doubt; its sort is unchecked against measurements. With a hole in every cell the work function is under 2 eV, so the species probably draws too many electrons.", "r²SCAN": -0.22, "RPBE": -0.32, "PBEsol": -0.26}, {"member": "bare W(110)", "note": "1s of C in EtCOOH, bonded to 3 H and C; counted from free EtCOOH's C bonded to 3 H and C; its sort is unchecked against measurements", "r²SCAN": -1.44, "RPBE": -1.57, "PBEsol": -1.48}, {"member": "bare Ir(111)", "note": "1s of C in EtCOOH, bonded to 3 H and C; counted from free EtCOOH's C bonded to 3 H and C; its own record has a doubt; its sort is unchecked against measurements. With a hole in every cell the work function is under 2 eV, so the species probably draws too many electrons.", "r²SCAN": -0.12, "RPBE": -0.14, "PBEsol": -0.12}], "agreement": {"margin": 0.1, "all methods": {"on_each_member's_sign": {"agree": 7, "disagree": 0}, "on_each_pair's_order": {"agree": 17, "disagree": 0, "too_close_to_tell": 4}}, "RPBE against r²SCAN": {"on_each_member's_sign": {"agree": 7, "disagree": 0}, "on_each_pair's_order": {"agree": 17, "disagree": 0, "too_close_to_tell": 4}, "mean_difference": -0.124, "mean_absolute_difference_as_percent_of_the_mean_size": 19.9, "mean_absolute_difference_in_changes_between_members_as_percent_of_their_mean_size": 12.4}, "PBEsol against r²SCAN": {"on_each_member's_sign": {"agree": 7, "disagree": 0}, "on_each_pair's_order": {"agree": 17, "disagree": 0, "too_close_to_tell": 4}, "mean_difference": -0.0329, "mean_absolute_difference_as_percent_of_the_mean_size": 5.7, "mean_absolute_difference_in_changes_between_members_as_percent_of_their_mean_size": 5.7}}}, {"quantity": "shift from free EtCOOH's C bonded to 2 H and 2 C, in eV", "methods_and_checks": ["Plane-wave PAW DFT in VASP 6.6.1, as the difference of total energies with and without a core hole, corrected on a surface for the hole's periodic images. Each functional takes the same structure, which r²SCAN+rVV10 in our DFT code relaxed, mostly from a learned potential's proposal. Each element's binding energies are tied to one measured line, so the functionals' agreement on their size shows little, and it's their changes between members that test them. The runs have a frozen core, and on our test molecules r²SCAN's 2p shifts of Al, Si, P and S were on average 6 to 7% larger than all-electron PySCF's, by up to 0.6 eV, and some metals' were off by as large a share or more. A small shift whose initial- and final-state parts nearly cancel can be off by a larger one. A member with unlike atoms of an element gives the sort that its note names. Unless the quantity names an element, that atom can be of another element from one member to the next, as the one that binds comes first. Outside metals each face has its own zero, its vacuum level, so a change of binding energy between faces includes that of their potentials, and spectra wouldn't show it as it stands. Members can differ in their site and coverage, and their own records have the known errors."], "members": [{"member": "bare Co(0001)", "note": "1s of C in EtCOOH, bonded to 2 H and 2 C; counted from free EtCOOH's C bonded to 2 H and 2 C; its own record has a doubt; its sort is unchecked against measurements. With a hole in every cell the work function is under 2 eV, so the species probably draws too many electrons.", "r²SCAN": -0.31, "RPBE": -0.49, "PBEsol": -0.35}, {"member": "bare Cu(111)", "note": "1s of C in EtCOOH, bonded to 2 H and 2 C; counted from free EtCOOH's C bonded to 2 H and 2 C; its own record has a doubt; its sort is unchecked against measurements. With a hole in every cell the work function is under 2 eV, so the species probably draws too many electrons.", "r²SCAN": -0.34, "RPBE": -0.53, "PBEsol": -0.4}, {"member": "bare Mo(110)", "note": "1s of C in EtCOOH, bonded to 2 H and 2 C; counted from free EtCOOH's C bonded to 2 H and 2 C; its sort is unchecked against measurements", "r²SCAN": -1.55, "RPBE": -1.63, "PBEsol": -1.47}, {"member": "bare Ru(0001)", "note": "1s of C in EtCOOH, bonded to 2 H and 2 C; counted from free EtCOOH's C bonded to 2 H and 2 C; its own record has a doubt; its sort is unchecked against measurements. With a hole in every cell the work function is under 2 eV, so the species probably draws too many electrons.", "r²SCAN": -0.49, "RPBE": -0.59, "PBEsol": -0.51}, {"member": "bare Rh(111)", "note": "1s of C in EtCOOH, bonded to 2 H and 2 C; counted from free EtCOOH's C bonded to 2 H and 2 C; its own record has a doubt; its sort is unchecked against measurements. With a hole in every cell the work function is under 2 eV, so the species probably draws too many electrons.", "r²SCAN": -0.41, "RPBE": -0.51, "PBEsol": -0.47}, {"member": "bare W(110)", "note": "1s of C in EtCOOH, bonded to 2 H and 2 C; counted from free EtCOOH's C bonded to 2 H and 2 C; its sort is unchecked against measurements", "r²SCAN": -1.54, "RPBE": -1.63, "PBEsol": -1.51}, {"member": "bare Ir(111)", "note": "1s of C in EtCOOH, bonded to 2 H and 2 C; counted from free EtCOOH's C bonded to 2 H and 2 C; its own record has a doubt; its sort is unchecked against measurements. With a hole in every cell the work function is under 2 eV, so the species probably draws too many electrons.", "r²SCAN": -0.23, "RPBE": -0.29, "PBEsol": -0.27}], "agreement": {"margin": 0.1, "all methods": {"on_each_member's_sign": {"agree": 7, "disagree": 0}, "on_each_pair's_order": {"agree": 13, "disagree": 0, "too_close_to_tell": 8}}, "RPBE against r²SCAN": {"on_each_member's_sign": {"agree": 7, "disagree": 0}, "on_each_pair's_order": {"agree": 13, "disagree": 0, "too_close_to_tell": 8}, "mean_difference": -0.114, "mean_absolute_difference_as_percent_of_the_mean_size": 16.4, "mean_absolute_difference_in_changes_between_members_as_percent_of_their_mean_size": 9.1}, "PBEsol against r²SCAN": {"on_each_member's_sign": {"agree": 7, "disagree": 0}, "on_each_pair's_order": {"agree": 15, "disagree": 0, "too_close_to_tell": 6}, "mean_difference": -0.0157, "mean_absolute_difference_as_percent_of_the_mean_size": 6.8, "mean_absolute_difference_in_changes_between_members_as_percent_of_their_mean_size": 9.4}}}, {"quantity": "shift from the substrate's own line, of a surface atom that the species has changed, in eV", "methods_and_checks": ["Plane-wave PAW DFT in VASP 6.6.1, as the difference of total energies with and without a core hole, corrected on a surface for the hole's periodic images. Each functional takes the same structure, which r²SCAN+rVV10 in our DFT code relaxed, mostly from a learned potential's proposal. Each element's binding energies are tied to one measured line, so the functionals' agreement on their size shows little, and it's their changes between members that test them. The runs have a frozen core, and on our test molecules r²SCAN's 2p shifts of Al, Si, P and S were on average 6 to 7% larger than all-electron PySCF's, by up to 0.6 eV, and some metals' were off by as large a share or more. A small shift whose initial- and final-state parts nearly cancel can be off by a larger one. A member with unlike atoms of an element gives the sort that its note names. Unless the quantity names an element, that atom can be of another element from one member to the next, as the one that binds comes first. Outside metals each face has its own zero, its vacuum level, so a change of binding energy between faces includes that of their potentials, and spectra wouldn't show it as it stands. Members can differ in their site and coverage, and their own records have the known errors."], "members": [{"member": "bare Co(0001)", "note": "2p3/2 of surface Co bonded to 9 Co, and to O of the species; its own record has a doubt; its sort is unchecked against measurements", "r²SCAN": -0.17, "RPBE": -0.25, "PBEsol": -0.25}, {"member": "bare Cu(111)", "note": "2p3/2 of surface Cu bonded to 9 Cu, and to O of the species; its sort is unchecked against measurements", "r²SCAN": -0.34, "RPBE": -0.34, "PBEsol": -0.33}, {"member": "bare Mo(110)", "note": "3d5/2 of surface Mo bonded to 10 Mo, and to O of the species; its sort is unchecked against measurements", "r²SCAN": -0.05, "RPBE": -0.07, "PBEsol": -0.05}, {"member": "bare Ru(0001)", "note": "3d5/2 of surface Ru bonded to 9 Ru, and to O of the species; its sort is unchecked against measurements", "r²SCAN": -0.13, "RPBE": -0.13, "PBEsol": -0.09}, {"member": "bare Rh(111)", "note": "3d5/2 of surface Rh bonded to 9 Rh, and to O of the species; its sort is unchecked against measurements", "r²SCAN": -0.11, "RPBE": -0.15, "PBEsol": -0.13}, {"member": "bare W(110)", "note": "4f7/2 of surface W bonded to 10 W, and to O of the species; its sort is unchecked against measurements", "r²SCAN": -0.01, "RPBE": 0.0, "PBEsol": 0.01}, {"member": "bare Ir(111)", "note": "4f7/2 of surface Ir bonded to 9 Ir, and to O of the species; its sort is unchecked against measurements", "r²SCAN": -0.09, "RPBE": -0.11, "PBEsol": -0.1}], "agreement": {"margin": 0.1, "all methods": {"on_each_member's_sign": {"agree": 3, "disagree": 0, "too_close_to_tell": 4}, "on_each_pair's_order": {"agree": 7, "disagree": 0, "too_close_to_tell": 14}}, "RPBE against r²SCAN": {"on_each_member's_sign": {"agree": 4, "disagree": 0, "too_close_to_tell": 3}, "on_each_pair's_order": {"agree": 8, "disagree": 0, "too_close_to_tell": 13}, "mean_difference": -0.0214, "mean_absolute_difference_as_percent_of_the_mean_size": 18.9, "mean_absolute_difference_in_changes_between_members_as_percent_of_their_mean_size": 29.1}, "PBEsol against r²SCAN": {"on_each_member's_sign": {"agree": 3, "disagree": 0, "too_close_to_tell": 4}, "on_each_pair's_order": {"agree": 7, "disagree": 0, "too_close_to_tell": 14}, "mean_difference": -0.00571, "mean_absolute_difference_as_percent_of_the_mean_size": 20.0, "mean_absolute_difference_in_changes_between_members_as_percent_of_their_mean_size": 36.2}}}]}